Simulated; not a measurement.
{"formula": "YRuPtGe2", "space_group": "I-4m2", "property": "relaxed structure and formation energy", "method": {"name": "r²SCAN", "program": "dft", "known_error": "On alloys and other crystals with few anions or none in our tests, it missed measured formation enthalpies by 0.05 eV per atom and volumes by 1.5% on average. Its competing phases and elements may have used any of our builds. Put on one zero, their energies agreed within 0.13 meV per atom in nine of ten, but about one magnetic run in fifty ended in another state."}, "notes": ["A learned potential took the relaxation's first steps, and DFT finished it. No distortion of lower symmetry was looked for, except any that an order of spins or orbitals brings, so the crystal may be unstable against one.", "The values with spin–orbit coupling rest on a further run, with no atom moved. All the others leave it out.", "The hull is built from a list of measured and predicted phases of these elements, in the same method. Most of those were relaxed by a learned potential and then loosely by DFT, which in a few left the potential's cell as it was.", "In our tests the cohesive energies of 22 transition metals missed by 0.4 eV per atom on average, and a compound carries its elements' errors in proportion.", "The states at the Fermi level are averaged over about 0.1 eV.", "The formation energy is relative to hcp Y (ferromagnetic in r²SCAN, unlike the real metal; the moments lower that metal by about 40 meV per Y atom), hcp Ru, fcc Pt and diamond Ge.", "Our list of phases has no other structure of this formula, so none was compared."], "values": {"formation_energy_eV_per_atom": -0.822, "energy_above_hull_meV_per_atom": 29, "cohesive_energy_eV_per_atom": 5.59, "band_gap_eV": 0.0, "states_at_fermi_level_per_eV_per_atom": 0.39, "unenhanced_sommerfeld_coefficient_mJ_per_K2_per_mol_of_atoms": 0.92, "density_g_per_cm3": 9.95, "volume_Å3_per_atom": 17.7, "magnetic_order": "none", "formation_energy_with_spin_orbit_eV_per_atom": -0.813, "band_gap_with_spin_orbit_eV": 0.0, "states_at_fermi_level_with_spin_orbit_per_eV_per_atom": 0.39, "dimensions_of_bonding": 3, "is_polar": false, "nearest_neighbours_Å": {"Pt–Ge": 2.46, "Ru–Ge": 2.46, "Y–Ge": 3.18}, "neighbours": {"Y": "8 Ge at 3.18 Å, 4 Ru at 3.31 Å and 4 Pt at 3.31 Å", "Ru": "4 Ge at 2.46 Å, 4 Pt at 2.92 Å and 4 Y at 3.31 Å", "Pt": "4 Ge at 2.46 Å, 4 Ru at 2.92 Å and 4 Y at 3.31 Å", "Ge": "2 Ru at 2.46 Å, 2 Pt at 2.46 Å, 1 Ge at 2.50 Å and 4 Y at 3.18 Å"}, "lowest_mixture_of_other_formulas": [{"formula": "YPtGe", "space_group": "Pmmn", "share_of_atoms": 0.6, "formation_energy_eV_per_atom": -1.237, "structure_is_by_analogy": true}, {"formula": "Ru2Ge3", "space_group": "Pbcn", "share_of_atoms": 0.333, "formation_energy_eV_per_atom": -0.326, "structure_is_from": "the Materials Project"}, {"formula": "Ru", "share_of_atoms": 0.067}], "energy_above_that_mixture_meV_per_atom": 29}, "structure": {"cell": {"a": 4.133, "c": 10.361}, "sites": [["Y", "2a", 0, 0, 0], ["Ru", "2c", 0, 0.5, 0.25], ["Pt", "2d", 0, 0.5, 0.75], ["Ge", "4e", 0, 0, 0.3795]], "relaxed_in": "r²SCAN", "before_relaxation": {"source": "a calculated one from the Alexandria database", "space_group": "I-4m2", "cell": {"a": 4.165, "c": 10.433}, "sites": [["Y", "2a", 0, 0, 0], ["Ru", "2c", 0, 0.5, 0.25], ["Pt", "2d", 0, 0.5, 0.75], ["Ge", "4e", 0, 0, 0.3798]]}}, "notes_on_the_results": {"notes": ["No lower state came from starting with parallel or opposed spins."]}, "run_times": {"relaxation_and_ground_state": ["The learned potential PET-MAD, first guess at the structure, which DFT may not use (5 atoms): 15 s on 4 vCPUs (AMD EPYC).", "r²SCAN single point, 10 runs: from 6 s (5 atoms, 400 k-points, light settings) to 29 s (10 atoms, 200 k-points, spin-polarised, light settings) on 4 vCPUs (AMD EPYC), summing to 2.0 min.", "r²SCAN single point (10 atoms, 288 k-points, spin-polarised, light settings): 19 s on 16 vCPUs (AMD EPYC).", "r²SCAN relaxation, 2 runs (5 atoms): 18 s (512 k-points, 6 steps) and 20 s (972 k-points, 4 steps) on 4 vCPUs (AMD EPYC).", "r²SCAN single point with band energies (5 atoms, 512 k-points, bands at 210 k-points): 21 s on 4 vCPUs (AMD EPYC).", "r²SCAN single point with density of states (5 atoms, 243 k-points, 1,944-point k-mesh for the density of states): 18 s on 4 vCPUs (AMD EPYC).", "r²SCAN+SOC single point with density of states (5 atoms, 243 k-points, 1,944-point k-mesh for the density of states): 16 s on 16 vCPUs (AMD EPYC).", "Together these used 24 vCPU-minutes."]}}